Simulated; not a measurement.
{"formula": "Sr2Au3GaAl4", "space_group": "P-4m2", "property": "Bader charges", "method": {"name": "r²SCAN, with Bader's analysis of the density", "program": "our DFT code", "known_error": "In our tests on over 100 crystals, our DFT code's and VASP's mean charges of an element differed by 0.01 e in the median, and by about 0.3 e at most, in perchlorates, where our DFT code's match a calculation with all the electrons."}, "notes": ["Sites are numbered by element in the order of the structure's list, and are given only where an element's atoms differ by 0.05 e or more.", "A Bader charge is not an oxidation state: in a salt it's usually smaller, and in an alloy it also counts how the atoms share the space.", "Our own script averages the atoms' charges, and gives any maximum of the density on a bond between two like atoms of a non-metal or metalloid to those atoms.", "Electrons between the atoms, as in an electride, count as an atom's unless the density has a maximum there.", "The values leave out spin–orbit coupling."], "values": {"mean_charges_e": {"Sr": 1.39, "Au": -2.51, "Ga": -0.94, "Al": 1.42}, "charges_of_unlike_sites_e": {"Au1": -1.92, "Au2": -2.8, "Al1": 1.56, "Al2": 1.55, "Al3": 1.28}, "mean_basin_volumes_Å3": {"Sr": 18.7, "Au": 35.3, "Ga": 24.6, "Al": 10.9}}, "structure": {"cell": {"a": 4.444, "c": 10.707}, "sites": [["Sr", "2g", 0, 0.5, 0.2477], ["Au", "1a", 0, 0, 0], ["Au", "2g", 0, 0.5, 0.6275], ["Ga", "1b", 0.5, 0.5, 0], ["Al", "1c", 0.5, 0.5, 0.5], ["Al", "1d", 0, 0, 0.5], ["Al", "2g", 0, 0.5, 0.8673]], "relaxed_in": "r²SCAN", "starting_structure": "a calculated one from the Alexandria database"}, "ground_state": {"method": "r²SCAN", "program": "our DFT code", "energy_above_hull_meV_per_atom": 7, "magnetic_order": "none"}, "run_times": {"this_property": ["Our DFT code, r²SCAN single point with Bader charges (10 atoms, 432 k-points): 36 s on 4 vCPUs (AMD EPYC)."]}}